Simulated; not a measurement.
{"title": "HF adding across the Si–N back bond (to *NH) of (*N)₂(*NH)Si(OCH₃), with H₂O as the proton's relay, on β-Si₃N₄(0001) with 6.0 NH₂ and 6.0 NH per nm²", "sort": "addition across a back bond", "process": "chemical etching, by neutral molecules or atoms in a vacuum, with no ions, light or solvent", "equation": "(*N)₂(*NH)Si(OCH₃) + HF(g) + H₂O(g) → (*N)₂SiF(OCH₃)···*NH₂ + H₂O(g)", "notation": "A star marks an atom that is bound to the rest of the solid, a dot a dangling bond, and (g) one molecule or atom in the gas.", "surface": "β-Si₃N₄(0001) with 6.0 NH₂ and 6.0 NH per nm². On the reacting Si atom, OCH₃ took the place of NH₂.", "molecules": ["HF, hydrogen fluoride", "H₂O, water"], "series": [{"series": "A molecule breaks one of a surface atom's bonds (the etchant: HF; the surface: β-Si₃N₄(0001) with 6.0 NH₂ and 6.0 NH per nm²; the site: 1; the bond: to *NH (a back bond); the atom's end groups: (OCH₃); the atom's bonds to the solid: 3)", "what_changes": "the proton's relay", "here": "H₂O"}, {"series": "A molecule breaks one of a surface atom's bonds (the etchant: HF; the proton's relay: H₂O; the surface: β-Si₃N₄(0001) with 6.0 NH₂ and 6.0 NH per nm²; the site: 1; the bond: to *NH (a back bond); the atom's bonds to the solid: 3)", "what_changes": "the atom's end groups", "here": "(OCH₃)"}, {"series": "A molecule breaks one of a surface atom's bonds (the etchant: HF; the proton's relay: H₂O; the atom's end groups: (OCH₃); the atom's bonds to the solid: 3; the kind of bond: one to the solid)", "what_changes": "the surface and its site", "here": "β-Si₃N₄(0001) with 6.0 NH₂ and 6.0 NH per nm²; site 1; (*N)₂(*NH)Si(OCH₃); bond to *NH (a back bond)"}], "method": {"slab": "The slab was cut from the bulk crystal, with five atomic planes. Its lowest layers are held at the bulk's places, and their cut bonds are capped with H. Its top was annealed with the learned potential PET-MAD-S 1.6, and r²SCAN+rVV10 then chose among several forms. For this record DFT relaxed all but the 60 held atoms of the slab's 161 (Si₄₅CH₄₆N₆₈O), in a periodic cell of 13.16 by 13.16 Å at 120° (1.50 nm²) that is 25 Å high. The cell's sides and the held atoms' places were set beforehand, with our DFT code, another plane-wave PAW code.", "dft": "Plane-wave PAW DFT in VASP 6.6.1, with a cutoff of 500 eV, the Γ point alone, Gaussian smearing of 0.01 eV and a dipole correction. Each gas is one molecule in a box, at the same cutoff. The PAW datasets are VASP's C_GW_new, F_GW_new, H_GW, N_GW_new, O_GW_new and Si, whose projectors are applied in real space on slabs. Structures were converged on r²SCAN+rVV10's own forces, to 0.03 eV/Å unless a doubt says otherwise, by our optimiser, in which a learned potential only chooses the next point. Each energy is then a single point from a fresh start, with its total moment held at a whole number. Where a closed shell on a slab had orbitals that polarise easily, or a narrow gap, a start with opposed moments was tried too, and a triplet if that won, if the gap was narrow or, in r²SCAN+rVV10, if one atom had filled and empty levels close together. A molecule with a small gap was tried at other total moments. Other methods began from r²SCAN+rVV10's moments, and on a slab kept an open shell's total. The lowest state is given, and that search can miss a lower one. The values in HSE06-D3(BJ), rev-vdW-DF2 and RPBE are such single points on r²SCAN+rVV10's structures, and not those methods' own minima or saddles. RPBE has no dispersion term, so can put a state that dispersion binds, as it does a large adsorbed molecule, far too high. Short launches in RPBE start each run, seed its spins, and print the charges of r²SCAN+rVV10's orbitals, which they then hold still. Their energies and forces, of which VASP can warn, aren't used. HSE06's exact exchange is on VASP's coarser grid (PRECFOCK = Fast), which by an estimate puts about 1% of such cases off by 0.02 to 0.05 eV, or over 10% of a small value.", "search": "Paths were searched with the potential PET-MAD (PET-MAD-S 1.6, learned from r²SCAN without spin), with D3(BJ) added. From 1 choice of reacting atoms it relaxed 156 poses with the bonds half made, tried to climb from 6 of them to saddles, and drove the bonds from 16 other starts, and found 9 paths, repeats included. 5 of the lowest paths were then tried in DFT. The record gives one that runs downhill from the gas if there is one, and otherwise the lowest, preferring those without side reactions. Each saddle has a negative curvature in DFT, and was followed down on both sides. A lower path, or another reaction altogether, may exist. Any barrier between the gas and the path's start wasn't searched for in DFT. Beside those counts, a second search from 25 new starts, with another learned potential, offered DFT two further paths. Adsorbed forms were then sought again, by 353 relaxations on PET-MAD, this time also keeping those in which a proton passes to a base. Some began on the nearby NH₂ groups, which was only tried for hydrogen halides. DFT relaxed 5 of the new forms, which gave the adsorbed complex.", "clusters": "A value “on a cluster” is the slab's in HSE06-D3(BJ), plus the named method's less HSE06-D3(BJ)'s on H12FN3O2Si2, which is cut from each structure around the reacting atoms, with H on its 8 cut bonds. A gas is its own cluster. Those runs are PySCF's, all-electron and scalar-relativistic (X2C), with density fitting and no counterpoise correction. The functionals are in x2c-TZVPPall with added diffuse functions, and the VV10 and rVV10 terms are evaluated on densities that were converged without them. CCSD(T) is on restricted Hartree–Fock orbitals in x2c-TZVPPall, with a frozen core, and without the empty natural orbitals that MP2 and HSE06 hardly fill. MP2 adds those orbitals and the step to x2c-QZVPPall with diffuse functions, without extrapolating. Whatever the cluster leaves out, such as most of a molecule's binding by dispersion, stays the hybrid's. As a test of the cut, the change from r²SCAN+rVV10 to HSE06-D3(BJ) in the barrier differs by 0.05 eV between cluster and slab, or 4% of that value. In six steps of deposition, ωB97M-V's values on a cluster lay a mean 0.07 eV (6%) from its values on the whole slab in our DFT code, mostly binding more, and 0.19 eV (25%) for one adsorption.", "zero_point_terms": "They are harmonic, from the vibrations of 12 atoms at and around the reacting bonds, with all the others held. DFT's are from central differences of 0.03 Å, which soften the turning of an X–H, so that a free H₂'s or HF's reads up to about 200i cm⁻¹. "}, "known_errors": ["Where 17 saddles from the same search were set against experiments, mostly for small molecules on silicon and metals, r²SCAN+rVV10's energy from the gas was off by 0.38 eV on average (70% of their mean size), and too low in 16. Against seven measured activation energies of eliminations from silanes, halodisilanes and germanes in the gas, r²SCAN+rVV10 with zero-point terms was off by 0.18 eV on average (8%), and missed our mark on the changes between like reactions (0.28 eV off, or about 100% of their mean size). On those molecules ωB97M-V (7%) and CCSD(T) (5%) met our marks. The highest step of one atom's removal didn't predict the measured activation energies of eight whole etches of Si and SiO₂, and missed our mark. Three of those, all by halogens or their atoms, had a stage for which no path to a stable product was found, and the other five were off by 0.8 eV on average (about 80%). These checks, and any counts of repeated searches, are from calculations in our DFT code, another code. The quickest 26 of 28 steps that were searched afresh in both codes had the same sort of outcome, though in one a search found only a part of the path. Their r²SCAN+rVV10 barriers and other energies differed by a mean 0.018 eV (under 2%), and by at most 0.05 eV but for two reaction energies (0.13 and 0.28 eV), whose searches probably found different products. The other 2 weren't compared.", "In a random 44 steps with a whole barrier, a harder search from another seed moved that by a mean 0.04 eV (3%), and lowered no highest saddle by over 0.05 eV, but in two it found only a barrier 0.3 or 0.5 eV (5 or 48%) higher. Of eight with a partial or stray path, it lowered one by 1.05 eV (75% of those barriers' mean). Of 11 with no barrier, it gave a saddle in one. ", "Energies are electronic ones, extrapolated to no smearing, with no zero-point, thermal or entropy terms and no spin–orbit coupling. They hold for this slab and coverage, and the slab's size wasn't varied for this case.", "A lower adsorbed form may still lie nearby. "], "doubts": ["The crystal's own narrow channels run straight through the slab, to its held back."], "reacting_bonds": {"mechanism_searched": "The reacting Si atom gains F, and its N gains H. The proton goes by way of H₂O, which takes it and gives up one of its own. The learned potential found no product in which those two stay apart, so they may keep a dative bond (···).", "site_and_mechanism": "by a relay", "bonds_to_form": ["Si85–F162", "O164–H163", "N99–H165"], "bonds_to_break": ["F162–H163", "O164–H165"], "bonds_free_to_break_or_stay": ["Si85–N99"]}, "outcome": "Two saddles were found on the path. The step's largest rise is from the adsorbed complex to the products apart.", "values": [{"quantity": "barrier", "definition": "The energy of saddle 2 less that of the adsorbed complex. It's the path's largest rise from a minimum to a later saddle. The path itself starts 0.39 eV above the latter, and no barrier between those two was calculated. Each method takes its own largest such value, among the sound states that it calculated, so in CCSD(T) on a cluster and ωB97M-V on a cluster it's from the adsorbed complex to saddle 1.", "eV": {"r²SCAN+rVV10": 1.25, "CCSD(T) on a cluster": 1.43, "HSE06-D3(BJ)": 1.34, "rev-vdW-DF2": 1.2, "RPBE": 1.39, "ωB97M-V on a cluster": 1.36}, "agreement": "The slab's 3 methods with dispersion span 0.14 eV, or 11% of r²SCAN+rVV10's value.", "zero_point_term_to_add_eV": {"r²SCAN+rVV10": 0.03}}, {"quantity": "saddle's energy from the gas", "definition": "The energy of saddle 2 less that of the reactants apart. It's negative where the saddle lies below the gas's level. Each method takes its own largest such value, among the sound states that it calculated, so in CCSD(T) on a cluster and ωB97M-V on a cluster it's from the reactants apart to saddle 1.", "eV": {"r²SCAN+rVV10": -0.22, "CCSD(T) on a cluster": 0.14, "HSE06-D3(BJ)": 0.01, "rev-vdW-DF2": -0.13, "RPBE": 0.74, "ωB97M-V on a cluster": 0.03}, "agreement": "The slab's 3 methods with dispersion lie on both sides of zero, and span 0.23 eV, or 105% of r²SCAN+rVV10's value. RPBE, without dispersion, has the opposite sign to r²SCAN+rVV10. CCSD(T) on a cluster has the opposite sign to r²SCAN+rVV10. ωB97M-V on a cluster has the opposite sign to r²SCAN+rVV10.", "zero_point_term_to_add_eV": {"r²SCAN+rVV10": 0.19}}, {"quantity": "reverse barrier", "definition": "The energy of saddle 1 less that of intermediate 1. It's the largest such rise on the way back from the path's end.", "eV": {"r²SCAN+rVV10": 0.39, "CCSD(T) on a cluster": 0.5, "HSE06-D3(BJ)": 0.41, "rev-vdW-DF2": 0.37, "RPBE": 0.41, "ωB97M-V on a cluster": 0.53}, "agreement": "The slab's 3 methods with dispersion span 0.04 eV, or 10% of r²SCAN+rVV10's value.", "zero_point_term_to_add_eV": {"r²SCAN+rVV10": -0.12}}, {"quantity": "largest rise", "definition": "Each method's own largest rise from one state to a later one, between the reactants and the products, among the states that it calculated. In r²SCAN+rVV10 it's from the adsorbed complex to the products apart.", "eV": {"r²SCAN+rVV10": 1.67, "CCSD(T) on a cluster": 1.68, "HSE06-D3(BJ)": 1.69, "rev-vdW-DF2": 1.59, "RPBE": 1.43, "ωB97M-V on a cluster": 1.65}, "agreement": "The slab's 3 methods with dispersion span 0.10 eV, or 6% of r²SCAN+rVV10's value.", "zero_point_term_to_add_eV": {"r²SCAN+rVV10": -0.02}}, {"quantity": "adsorption energy", "definition": "The energy of the adsorbed complex less that of the reactants apart. It's negative where the gas binds, before it reacts. Only places near the reacting sites were searched.", "eV": {"r²SCAN+rVV10": -1.47, "CCSD(T) on a cluster": -1.29, "HSE06-D3(BJ)": -1.33, "rev-vdW-DF2": -1.33, "RPBE": -0.65, "ωB97M-V on a cluster": -1.33}, "agreement": "The slab's 3 methods with dispersion agree on the sign, and span 0.14 eV, or 10% of r²SCAN+rVV10's value. RPBE, without dispersion, has the same sign as r²SCAN+rVV10.", "zero_point_term_to_add_eV": {"r²SCAN+rVV10": 0.16}}, {"quantity": "reaction energy", "definition": "The energy of the products apart less that of the reactants apart. It's negative where the step releases energy. The surface after was relaxed from this path's end, and may not be in its lowest form.", "eV": {"r²SCAN+rVV10": 0.2, "CCSD(T) on a cluster": 0.38, "HSE06-D3(BJ)": 0.36, "rev-vdW-DF2": 0.25, "RPBE": 0.78, "ωB97M-V on a cluster": 0.32}, "agreement": "The slab's 3 methods with dispersion agree on the sign, and span 0.16 eV, or 80% of r²SCAN+rVV10's value. RPBE, without dispersion, has the same sign as r²SCAN+rVV10.", "zero_point_term_to_add_eV": {"r²SCAN+rVV10": 0.14}}, {"quantity": "reaction energy to the lowest product found", "definition": "The same equation's energy, to the lowest product found, which another step's search on this surface had reached in another program, and DFT relaxed again here. No path to that product was calculated. This case's series take this value. Its route or site: by a relay.", "eV": {"r²SCAN+rVV10": 0.08, "HSE06-D3(BJ)": 0.28, "rev-vdW-DF2": 0.16, "RPBE": 0.61}, "agreement": "The slab's 3 methods with dispersion agree on the sign, and span 0.20 eV. RPBE, without dispersion, has the same sign as r²SCAN+rVV10."}, {"quantity": "reaction energy before anything leaves", "definition": "The energy of the path's end less that of the reactants apart.", "eV": {"r²SCAN+rVV10": -0.35, "CCSD(T) on a cluster": -0.08, "HSE06-D3(BJ)": -0.12, "rev-vdW-DF2": -0.22, "RPBE": 0.64, "ωB97M-V on a cluster": -0.16}, "agreement": "The slab's 3 methods with dispersion agree on the sign, and span 0.23 eV, or 66% of r²SCAN+rVV10's value. RPBE, without dispersion, has the opposite sign to r²SCAN+rVV10.", "zero_point_term_to_add_eV": {"r²SCAN+rVV10": 0.22}}, {"quantity": "desorption energy of what leaves", "definition": "The energy of the products apart less that of the path's end. It includes the surface's relaxation afterwards, and no barrier to it was searched for.", "eV": {"r²SCAN+rVV10": 0.55, "CCSD(T) on a cluster": 0.46, "HSE06-D3(BJ)": 0.48, "rev-vdW-DF2": 0.48, "RPBE": 0.14, "ωB97M-V on a cluster": 0.48}, "agreement": "The slab's 3 methods with dispersion agree on the sign, and span 0.07 eV, or 13% of r²SCAN+rVV10's value. RPBE, without dispersion, has the same sign as r²SCAN+rVV10.", "zero_point_term_to_add_eV": {"r²SCAN+rVV10": -0.09}}], "rate_constants": {"about": "log₁₀ of rates in s⁻¹ over one saddle at one site, by harmonic transition-state theory. Each takes its method's energies, and r²SCAN+rVV10's quantum vibrations of the atoms that the zero-point terms cover, with those under 50 cm⁻¹ raised to that. The spread is that of the methods with dispersion. It isn't the whole error, since tunnelling, other paths, anharmonic motion and the other atoms' entropy are left out. None is given where a barrier is too low for the theory, or from a molecule that the method binds by under 3kT. They haven't been checked against measurements, and aren't rates of growth or etching.", "tables": [{"of": "From the adsorbed complex over saddle 2. The molecule can desorb instead, so this doesn't rank gases by how readily they react. The products lie above this saddle, so the whole step can be far slower. In ωB97M-V on a cluster another of the path's rises is larger, so there the step can be slower than this.", "rates": [{"celsius": 25, "log10_per_second": {"r²SCAN+rVV10": -9.2, "CCSD(T) on a cluster": -12.0, "HSE06-D3(BJ)": -10.8, "rev-vdW-DF2": -8.5, "RPBE": -11.6, "ωB97M-V on a cluster": -10.1}, "spread_in_decades": 3.5}, {"celsius": 250, "log10_per_second": {"r²SCAN+rVV10": 0.1, "CCSD(T) on a cluster": -1.5, "HSE06-D3(BJ)": -0.8, "rev-vdW-DF2": 0.6, "RPBE": -1.2, "ωB97M-V on a cluster": -0.4}, "spread_in_decades": 2.1}, {"celsius": 600, "log10_per_second": {"r²SCAN+rVV10": 5.1, "CCSD(T) on a cluster": 4.1, "HSE06-D3(BJ)": 4.6, "rev-vdW-DF2": 5.3, "RPBE": 4.3, "ωB97M-V on a cluster": 4.8}, "spread_in_decades": 1.2}]}, {"of": "Backwards from intermediate 1 over saddle 1. The molecule can desorb instead, so this doesn't rank gases by how readily they react.", "rates": [{"celsius": 25, "log10_per_second": {"r²SCAN+rVV10": 8.2, "CCSD(T) on a cluster": 6.4, "HSE06-D3(BJ)": 8.0, "rev-vdW-DF2": 8.6, "RPBE": 7.9, "ωB97M-V on a cluster": 5.9}, "spread_in_decades": 2.7}, {"celsius": 250, "log10_per_second": {"r²SCAN+rVV10": 10.3, "CCSD(T) on a cluster": 9.2, "HSE06-D3(BJ)": 10.1, "rev-vdW-DF2": 10.5, "RPBE": 10.1, "ωB97M-V on a cluster": 9.0}, "spread_in_decades": 1.5}, {"celsius": 600, "log10_per_second": {"r²SCAN+rVV10": 11.4, "CCSD(T) on a cluster": 10.8, "HSE06-D3(BJ)": 11.3, "rev-vdW-DF2": 11.5, "RPBE": 11.3, "ωB97M-V on a cluster": 10.6}, "spread_in_decades": 0.9}]}]}, "states": {"about": "All of these are r²SCAN+rVV10's, unless a key names another method. An atom's number is its place in the cell, and a bonded neighbour is any atom within about 1.3 times the sum of the covalent radii, which at a saddle can be a mere contact. Energies count from the surface before the step, with any arriving gas far away. An imaginary wavenumber is from DFT's curvature along a direction that the optimiser's model gave, so its size is roughly a lower limit. Stiff vibrations are the harmonic ones above 1300 cm⁻¹, of the atoms around the reacting bonds alone. A slab's gap and edges are those of the whole thin slab at its k-points, surface states and underside included, so they aren't the material's own. Where a molecule has no bound empty level, its LUMO is a state of its box. The dipole is the whole cell's, and is positive where its positive end is on top. Bader's charges are from VASP's smooth valence density, in basins that critic2 found, and in tests lay up to 0.23 e from those of our DFT code (about 6% of Si's, and 10% of H's). ", "in_order": [{"state": "the surface before the step", "is": "a minimum", "lengths_Å": {"Si85–N99": 1.71}, "stiff_vibrations_per_cm": [3360], "bonded_neighbours_Å": {"Si85": "O157 1.65, N99 1.71, N94 1.72, N79 1.73", "N99": "H132 1.02, Si85 1.71, Si72 1.72"}, "bader_charges_e": {"Si85": 3.13, "N99": -2.01}, "gap_eV": {"r²SCAN+rVV10": 3.76, "HSE06-D3(BJ)": 4.23}, "band_edges_from_the_vacuum_eV": {"r²SCAN+rVV10": {"highest_filled": -4.3, "lowest_empty": -0.53}, "HSE06-D3(BJ)": {"highest_filled": -4.88, "lowest_empty": -0.65}}, "dipole_e_Å": 0.71, "angles_deg": {"Si85–N99–Si72": 127}}, {"state": "the first arriving gas", "is": "a molecule of HF", "lengths_Å": {"F162–H163": 0.92}, "stiff_vibrations_per_cm": [4055], "bonded_neighbours_Å": {"F162": "H163 0.92", "H163": "F162 0.92"}, "bader_charges_e": {"F162": -0.77, "H163": 0.77}, "homo_lumo_gap_eV": {"r²SCAN+rVV10": 9.72, "HSE06-D3(BJ)": 10.73}}, {"state": "the second arriving gas", "is": "a molecule of H₂O", "lengths_Å": {"O164–H165": 0.96}, "stiff_vibrations_per_cm": [1629, 3778, 3882], "bonded_neighbours_Å": {"O164": "H165 0.96, H166 0.96", "H165": "O164 0.96"}, "bader_charges_e": {"O164": -1.25, "H165": 0.62}, "homo_lumo_gap_eV": {"r²SCAN+rVV10": 7.19, "HSE06-D3(BJ)": 7.95}}, {"state": "the adsorbed complex", "is": "a minimum off the path, the lowest that was found with the gas whole, which may lie at another site", "energy_eV": -1.47, "lengths_Å": {"O164–H163": 3.98, "F162–H163": 1.03, "O164–H165": 0.98, "H163–N148": 1.46, "H165–N140": 1.86}, "stiff_vibrations_per_cm": [1687, 2043, 3340, 3436, 3463], "bonded_neighbours_Å": {"N140": "H146 1.02, H144 1.02, Si89 1.75", "N148": "H154 1.02, H151 1.02, Si91 1.75", "F162": "H163 1.03", "H163": "F162 1.03", "O164": "H166 0.98, H165 0.98", "H165": "O164 0.98"}, "bader_charges_e": {"N140": -1.62, "N148": -1.66, "F162": -0.81, "H163": 0.69, "O164": -1.35, "H165": 0.64, "sum over the atoms from the gas": -0.19}, "gap_eV": {"r²SCAN+rVV10": 4.13, "HSE06-D3(BJ)": 4.66}, "dipole_e_Å": 0.08}, {"state": "the path's start", "is": "a minimum", "energy_eV": -1.08, "lengths_Å": {"Si85–F162": 5.56, "O164–H163": 1.55, "N99–H165": 2.85, "F162–H163": 0.97, "O164–H165": 1.0, "Si85–N99": 1.69}}, {"state": "saddle 1", "is": "a saddle", "energy_eV": -0.3, "lengths_Å": {"Si85–F162": 4.25, "O164–H163": 1.33, "N99–H165": 1.21, "F162–H163": 1.04, "O164–H165": 1.37, "Si85–N99": 1.78}, "angles_deg": {"H163–F162–Si85": 71, "N99–Si85–F162": 61, "F162–H163–O164": 172, "H165–O164–H163": 101, "O164–H165–N99": 157, "Si85–N99–H165": 126}, "imaginary_wavenumber_per_cm": 847, "stiff_vibrations_per_cm": [1354, 1507, 1674, 1982, 2841, 3738], "bonded_neighbours_Å": {"Si85": "O157 1.63, N94 1.69, N79 1.73, N99 1.78", "F162": "H163 1.04", "H163": "F162 1.04", "O164": "H166 0.96", "H165": "N99 1.21"}, "bader_charges_e": {"Si85": 3.12, "N99": -1.94, "F162": -0.82, "H163": 0.72, "O164": -1.31, "H165": 0.56}, "gap_eV": {"r²SCAN+rVV10": 4.23, "HSE06-D3(BJ)": 4.76}, "dipole_e_Å": -0.05}, {"state": "intermediate 1", "is": "a minimum", "energy_eV": -0.7, "lengths_Å": {"Si85–F162": 3.52, "O164–H163": 1.03, "N99–H165": 1.04, "F162–H163": 1.45, "O164–H165": 3.13, "Si85–N99": 1.8}, "stiff_vibrations_per_cm": [1325, 1530, 1650, 2134, 2638, 3210, 3654], "bonded_neighbours_Å": {"Si85": "O157 1.62, N94 1.70, N79 1.72, N99 1.80", "F162": "none", "H163": "O164 1.03", "O164": "H166 0.97, H163 1.03", "H165": "N99 1.04"}, "bader_charges_e": {"Si85": 3.13, "N99": -1.88, "F162": -0.83, "H163": 0.7, "O164": -1.38, "H165": 0.5}, "gap_eV": {"r²SCAN+rVV10": 4.37, "HSE06-D3(BJ)": 4.94}, "dipole_e_Å": -0.2}, {"state": "saddle 2", "is": "a saddle", "energy_eV": -0.22, "lengths_Å": {"Si85–F162": 2.23, "O164–H163": 1.0, "N99–H165": 1.03, "F162–H163": 1.65, "O164–H165": 2.73, "Si85–N99": 1.81}, "angles_deg": {"H163–F162–Si85": 134, "N99–Si85–F162": 72, "F162–H163–O164": 171, "H165–O164–H163": 52, "O164–H165–N99": 125, "Si85–N99–H165": 103}, "stiff_vibrations_per_cm": [1328, 1586, 1671, 2486, 3198, 3208, 3798], "bonded_neighbours_Å": {"Si85": "O157 1.64, N94 1.71, N79 1.80, N99 1.81, F162 2.23", "F162": "Si85 2.23", "H163": "O164 1.00", "O164": "H166 0.96, H163 1.00", "H165": "N99 1.03"}, "bader_charges_e": {"Si85": 3.13, "N99": -1.85, "F162": -0.84, "H163": 0.68, "O164": -1.32, "H165": 0.49}, "gap_eV": {"r²SCAN+rVV10": 4.04, "HSE06-D3(BJ)": 4.58}, "dipole_e_Å": 0.19}, {"state": "the path's end", "is": "a minimum", "energy_eV": -0.35, "lengths_Å": {"Si85–F162": 1.8, "O164–H163": 0.97, "N99–H165": 1.03, "F162–H163": 1.9, "O164–H165": 2.76, "Si85–N99": 1.86}, "stiff_vibrations_per_cm": [1343, 1606, 1662, 2649, 3220, 3598, 3739], "bonded_neighbours_Å": {"Si85": "O157 1.68, N94 1.73, N99 1.86, N79 1.86, F162 1.80", "F162": "Si85 1.80", "H163": "O164 0.97", "O164": "H166 0.97, H163 0.97", "H165": "N99 1.03"}, "bader_charges_e": {"Si85": 3.16, "N99": -1.84, "F162": -0.87, "H163": 0.66, "O164": -1.29, "H165": 0.48}, "gap_eV": {"r²SCAN+rVV10": 3.86, "HSE06-D3(BJ)": 4.39}, "dipole_e_Å": 0.4}, {"state": "the surface after the step", "is": "a minimum", "lengths_Å": {"Si85–F162": 1.74, "N99–H165": 1.04, "Si85–N99": 1.88}, "stiff_vibrations_per_cm": [1321, 1612, 2841, 3108], "bonded_neighbours_Å": {"Si85": "O157 1.69, N94 1.73, N79 1.86, N99 1.88, F162 1.74", "F162": "Si85 1.74", "H165": "N99 1.04"}, "bader_charges_e": {"Si85": 3.16, "N99": -1.83, "F162": -0.87, "H165": 0.48}, "gap_eV": {"r²SCAN+rVV10": 3.67, "HSE06-D3(BJ)": 4.18}, "band_edges_from_the_vacuum_eV": {"r²SCAN+rVV10": {"highest_filled": -4.34, "lowest_empty": -0.67}, "HSE06-D3(BJ)": {"highest_filled": -4.93, "lowest_empty": -0.75}}, "dipole_e_Å": 0.66}, {"state": "the leaving gas", "is": "a molecule of H₂O", "lengths_Å": {"O164–H163": 0.96}, "stiff_vibrations_per_cm": [1635, 3779, 3882], "bonded_neighbours_Å": {"H163": "O164 0.96", "O164": "H166 0.96, H163 0.96"}, "bader_charges_e": {"H163": 0.61, "O164": -1.22}, "homo_lumo_gap_eV": {"r²SCAN+rVV10": 7.2, "HSE06-D3(BJ)": 7.96}}]}, "structures": {"about": "Positions in Å of the reacting groups and the atoms that hold them, with the vacuum along +z. The minima and saddles are r²SCAN+rVV10's. The slab is periodic in its plane, so two bonded atoms may be printed a cell apart."}, "run_times": ["relaxations with the learned potential PET-MAD and D3(BJ) (161 atoms): 181 s on 8 vCPUs (AMD EPYC).", "search for the lowest product with the learned potential PET-MAD and D3(BJ) (163 atoms): 820 s on 16 vCPUs (Intel Xeon).", "search for the step's paths with the learned potential PET-MAD and D3(BJ) (166 atoms): 4,954 s on 16 vCPUs (AMD EPYC).", "starts for a second search with the learned potential PET-MAD and D3(BJ) (166 atoms): 757 s on 8 vCPUs (AMD EPYC).", "searches for saddles and their ends with a learned potential, and not DFT (166 atoms): 92 s on one shared H100.", "single points on a second search's paths with the learned potential PET-MAD and D3(BJ) (166 atoms): 430 s on 4 vCPUs (AMD EPYC).", "search for adsorbed complexes with the learned potential PET-MAD and D3(BJ), 3 runs (166 atoms): 873 to 1,306 s each on 16 vCPUs (AMD EPYC, Intel Xeon).", "single points of a molecule or a capped cluster in HSE06-D3(BJ), ωB97M-V, r²SCAN+rVV10, in a triple-zeta basis, in PySCF, 10 runs (2 to 20 atoms): 10 to 209 s each on 8 vCPUs (AMD EPYC, Intel Xeon).", "CCSD(T) of a molecule or a capped cluster in a triple-zeta basis, with MP2 in a quadruple-zeta one, in PySCF, 4 runs (2 to 15 atoms): 6 to 400 s each on 8 vCPUs (AMD EPYC).", "CCSD(T) of a molecule or a capped cluster in a triple-zeta basis, with MP2 in a quadruple-zeta one, in PySCF, 6 runs (17 to 20 atoms): 211 to 664 s each on 16 vCPUs (AMD EPYC, Intel Xeon)."]}